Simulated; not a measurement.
{"formula": "BaSn2O3", "space_group": "C2/c", "property": "point defect", "of": {"defect": "Nd on Sn's site"}, "method": {"name": "r²SCAN supercell at one k-point, searched from several starting structures in PBEsol, corrected for its size, and set against HSE06's band edges, with the 4f electrons of Nd held in the core, as many as Nd³⁺ has", "program": "VASP 6.6.1, with our DFT code for the band edges and the permittivity, and pydefect 0.10.1 for the correction", "known_error": "This sort of defect wasn't checked systematically, but donors' levels deeper than 0.1 eV were 0.4 eV from measured ones on average, and anion vacancies' 0.6 eV; any level at which the 4f shell of Nd gains or loses an electron is missing, and so is any charge that needs one; formation energies were 0.5 eV off for Schottky and Frenkel pairs, nearly all in halides, and a like calculation of neutral oxygen vacancies was 0.8 eV off."}, "notes": ["Charges from +1 to −1 were calculated, in a supercell of 48 atoms whose images lie 10.2 Å apart. There, at one mean-value k-point, away from Γ, VASP relaxed eleven defect structures with PBEsol, and then, with r²SCAN, the best at each charge that the defect held. A relaxation stops, often at its first step in the second functional, once it is predicted to gain under 4 meV more in the first or 8 meV in the second, and that gain is counted. One that runs out of steps may have up to 50 meV left. The size correction (after Kumagai and Oba) uses a static permittivity of 11 to 32 by axis. Of two sites it is on the one that is lowest at a charge of +1, by 0.04 eV in PBEsol. Its other charges were started only there, and on another site its levels may differ.", "Only the nearest neighbours are listed, so longer bonds may be left out.", "The remaining notes are on the crystal's structure and ground state.", "The gap in r²SCAN is typically 20 to 30% too narrow, by our tests."], "caution": "Some of these results are doubtful; see the notes after them.", "values": {"host_band_gap_eV": 1.73, "stable_charges": [1, 0], "further_charges_may_be_stable": true, "transition_levels": [{"charges": "+1/0", "above_valence_band_eV": null, "below_conduction_band_eV": null}], "formation_energy_with_fermi_level_at_valence_band_top_eV": {"+1": 0.53, "0": null}, "formation_energy_with_fermi_level_in_mid_gap_eV": 1.4, "growth_for_these_energies": {"favours_the_defect": "most", "chemical_potentials_from_elements_at_0_K_eV": {"Nd": -4.3, "Sn": 0.0}, "in_equilibrium_with": ["the phases into which the crystal would decompose, in its place", "elemental Sn", "solid BaSnO₃ from the Materials Project", "solid Nd₂O₃ from the Materials Project", "solid Ba₄Sn₃O₁₀ (structure by analogy)"]}}, "structure": {"cell": {"a": 5.69, "b": 10.822, "c": 8.15, "beta": 90.79}, "sites": [["Ba", "4e", 0, 0.0126, 0.25], ["Sn", "8f", 0.0063, 0.3238, 0.5065], ["O", "4e", 0, 0.6283, 0.25], ["O", "8f", 0.1341, 0.1419, 0.5191]], "relaxed_in": "r²SCAN", "starting_structure": "a calculated one from the Open Quantum Materials Database"}, "ground_state": {"method": "r²SCAN", "program": "our DFT code", "energy_above_hull_meV_per_atom": 83, "magnetic_order": "none"}, "notes_on_the_results": {"notes": ["Aligned by the mean electrostatic potential, HSE06's valence-band top lies 0.21 eV below r²SCAN's, and its conduction-band bottom 0.16 eV above r²SCAN's, whose gap is 1.36 eV with the supercell's settings. These values leave out spin–orbit coupling, which hardly changes the ground state's gap. Unless it is said below, a deep level stays put while those edges move, so its depth changes by that edge's shift.", "The level (+1/0) isn't settled: at a charge of 0, the search for a trapped electron found only one that has at most a quarter of its orbital on any one atom, and whose depth this method can't give. It isn't known whether the defect can turn negative.", "At a charge of +1, it has 3 O at 2.19 to 2.26 Å, where Sn had 3 O at 2.05 to 2.10 Å, and lies 0.4 Å off the site.", "These energies put the crystal 83 meV per atom above its competing phases of other formulas, so it is taken as level with them, which narrows the chemical potentials' range or fixes them.", "The 4f electrons of Nd are held in the core, so any band edge, level or trapping that they would bring is left out. At a charge of −1 the extra electrons spread widely from each of the search's usual starting structures that settled in PBEsol, whose conduction band lies too low. So four distorted starting structures were relaxed again at a k-point where that band lies 0.65 eV higher. None gave a settled structure with those electrons localised in the gap. A DX centre isn't ruled out.", "These further numbers aren't settled. At a charge of 0 the search for a trapped electron found one that is bound by 0.19 eV, but only 23% of it lies on its leading atom. The distortion that traps the electron costs 0.79 eV, so that its light would peak at 0.74 eV.", "These numbers aren't settled, and are only for information. With the Fermi level at the valence-band top, the formation energy came out at 2.23 eV or less at a charge of 0. A bound isn't a run's energy, but that of the next charge with a weakly bound carrier added.", "O₂ is taken as no richer than at 1000 K and 1 bar, and all else is at 0 K. No growth is in equilibrium with so unstable a crystal. Its own atoms' chemical potentials are on average 0.08 eV higher than those that are used, and one element's may be many times that, which would shift the formation energies, but not the levels.", "The remaining notes are on the crystal's structure and ground state.", "The crystal's relaxation began in space group P-1 with 12 atoms in the primitive cell, and ended within 0.03 Å of the higher symmetry of space group C2/c."]}, "run_times": {"this_property": ["Our DFT code, r²SCAN single point (12 atoms, 48 k-points): 12 s on 4 vCPUs (AMD EPYC).", "Our DFT code, r²SCAN single point (12 atoms, 168 k-points): 12 s on 16 vCPUs (AMD EPYC).", "Our DFT code, HSE06 single point with band energies (12 atoms, 75 k-points, bands at 6 k-points): 6.8 min on 16 vCPUs (AMD EPYC).", "Our DFT code, r²SCAN single point with band energies (12 atoms, 80 k-points, bands at 4 k-points): 19 s on 4 vCPUs (AMD EPYC).", "Our DFT code, r²SCAN DFPT Γ-point phonons, permittivity and Born charges with their ground state (12 atoms, 75 k-points, further k-points of its own for the field's response): 69 s on 16 vCPUs (AMD EPYC).", "Our DFT code, r²SCAN DFPT Γ-point phonons with their ground state (12 atoms, 252 k-points): 1.8 min on 16 vCPUs (AMD EPYC).", "pydefect, finite-size charge corrections, 13 runs: 2 to 3 s each on 4 vCPUs (AMD EPYC), summing to 29 s.", "Its runs, timed or not, include those on the perfect crystal, and any on an element, but not those behind its hull of competing phases."]}}